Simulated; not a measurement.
{"formula": "AgAuTe4", "space_group": "P2/c", "property": "the elastic constants, and the bulk, shear and Young's moduli", "method": {"name": "small strains, starting from the crystal as relaxed in PBE+D3", "program": "our DFT code", "run_in": "PBE+D3", "as_run": ["Our DFT code strained the relaxed crystal, in PBE+D3."], "in_general": "The cell is strained slightly along each independent direction, its atoms are relaxed, and the elastic constants are read from the stresses, in the ground state's own method and magnetic order. The moduli are Hill's means for a dense polycrystal at 0 K. They say how a perfect crystal gives at first, and nothing of when it yields or breaks. Our DFT code, VASP or ABINIT gives the forces and stresses, and our own scripts fit the constants to them. Outside our DFT code they also relax the atoms, and they correct VASP's stress for its cutoff."}, "notes": ["Our DFT code strained the relaxed crystal, in PBE+D3."], "structure": {"cell": {"a": 8.877, "b": 4.359, "c": 10.134, "beta": 124.33}, "sites": [["Ag", "2e", 0, 0.0115, 0.25], ["Au", "2b", 0.5, 0.5, 0], ["Te", "4g", 0.1962, 0.4809, 0.2005], ["Te", "4g", 0.3118, 0.0723, 0.0506]], "relaxed_in": "PBE+D3", "starting_structure": "a measured one from the Crystallography Open Database"}, "values": {"bulk_modulus_in_GPa": 40, "shear_modulus_in_GPa": 24, "Young's_modulus_in_GPa": 60}, "notes_on_the_results": {"notes": ["Elastic constants in GPa (atoms relaxed under strains of about 2%, x along a and y in the plane of a and b): C₁₁ = 67.3, C₁₂ = 33.6, C₁₃ = 22.7, C₂₂ = 54.3, C₂₃ = 17.5, C₃₃ = 101, C₄₄ = 18.9, C₅₅ = 28.2, C₆₆ = 39.5, C₁₅ = −6.9, C₂₅ = −9.5, C₃₅ = 14.1, C₄₆ = −9.9.", "A polycrystal, by Hill's mean: bulk modulus 40.2 GPa, shear modulus 23.9 GPa, Young's modulus 59.8 GPa, Poisson's ratio 0.25."]}, "run_times": {"this_calculation": ["Our DFT code, PBE+D3 relaxation in a fixed cell for the elastic constants, 8 runs (12 atoms, 735 k-points): from 65 s (5 steps) to 5.5 min (6 steps) on 16 vCPUs, summing to 24 min."]}}